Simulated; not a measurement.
{"formula": "YSc2", "space_group": "Cm", "property": "electric field gradients and quadrupole couplings", "method": {"name": "r²SCAN", "program": "dft", "known_error": "In our tests on 74 crystals, none a known magnet or with a U, 83 quadrupole couplings lay typically 10% from the measured ones, but small ones can be far off, and in four salts with nearly degenerate d orbitals Fe's Mössbauer splittings were mostly 1.6 to 3 times too large."}, "notes": ["The gradients are for atoms at rest. Vzz is the tensor's principal value of largest size. A coupling is the size of eQVzz/h, for the isotope's tabulated quadrupole moment Q (Stone, IAEA, INDC(NDS)-0833, 2021). A site's number counts its element's sites in the structure's order.", "The gradients are those of the magnetic state, whose order, uneven filling of the orbitals or slight distortion can give a site a gradient or an asymmetry that the structure's symmetry forbids. Where it makes a site's atoms differ, the largest is given. An NQR line leaves out the hyperfine field of that order, which would split it.", "The remaining notes are on the crystal's structure and ground state.", "r²SCAN can give a metal moments that are too large, or that the real one lacks, and can choose the wrong order."], "caution": "Some of these results are doubtful; see the notes after them.", "values": {"sites": {"Y1": {"Vzz_1e21_V_per_m2": 1.26, "asymmetry": 0.73}, "Y2": {"Vzz_1e21_V_per_m2": 0.66, "asymmetry": 0.91}, "Sc1": {"Vzz_1e21_V_per_m2": 0.28, "asymmetry": 0.48, "Vzz_axis": "towards a neighbouring Y", "isotope": "45Sc", "quadrupole_coupling_size_MHz": 1.5, "highest_NQR_line_MHz": 0.314}, "Sc2": {"Vzz_1e21_V_per_m2": 0.39, "asymmetry": 0.39, "Vzz_axis": "towards a neighbouring Y", "isotope": "45Sc", "quadrupole_coupling_size_MHz": 2.05, "highest_NQR_line_MHz": 0.433}, "Sc3": {"Vzz_1e21_V_per_m2": 0.16, "asymmetry": 0.41, "Vzz_axis": "at 85° to its shortest bond (to Sc)", "isotope": "45Sc", "quadrupole_coupling_size_MHz": 0.845, "highest_NQR_line_MHz": 0.178}, "Sc4": {"Vzz_1e21_V_per_m2": 0.44, "asymmetry": 0.16, "Vzz_axis": "at 50° to its shortest bond (to Sc)", "isotope": "45Sc", "quadrupole_coupling_size_MHz": 2.32, "highest_NQR_line_MHz": 0.495}}}, "structure": {"cell": {"a": 12.521, "b": 3.418, "c": 8.074, "beta": 104.95}, "sites": [["Y", "2a", 0, 0, 0], ["Y", "2a", 0.3278, 0, 0.656], ["Sc", "2a", 0.0538, 0, 0.5966], ["Sc", "2a", 0.3813, 0, 0.2725], ["Sc", "2a", 0.6625, 0, 0.3249], ["Sc", "2a", 0.7198, 0, 0.941]], "relaxed_in": "r²SCAN", "starting_structure": "a calculated one from the Alexandria database"}, "ground_state": {"method": "r²SCAN", "program": "dft", "energy_above_hull_meV_per_atom": 49, "magnetic_order": "ferromagnetic", "kind_of_order_is_decided_in_this_method": false}, "notes_on_the_results": {"notes": ["At Y1 and Y2, a coarser mesh of k-points may change the gradient by up to a quarter, or by 0.04 × 10²¹ V/m² where it is small.", "Where the asymmetry is near 1, Vzz's sign and axis say little.", "The remaining notes are on the crystal's structure and ground state.", "Another structure of this formula, one from Alexandria in space group C2/m, lies 11 meV per atom below the crystal.", "The magnetic order is undecided, since the lowest states are too close to rank with confidence."]}, "run_times": {"this_property": ["r²SCAN single point with electric field gradients, 2 runs (6 atoms, spin-polarised): 89 s (2,700 k-points) and 2.4 min (1,152 k-points) on 16 vCPUs."]}}